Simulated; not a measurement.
{"formula": "KF", "space_group": "Fm-3m", "property": "the electronic and static permittivities, Born charges and optical vibrations at Γ", "method": {"name": "the dielectric response, starting from the crystal as relaxed in B3LYP", "program": "our DFT code", "run_in": "B3LYP", "as_run": ["Our DFT code calculated the response to a field and the vibrations at Γ by perturbation theory in B3LYP, for the relaxed crystal."], "by_quantity": ["birefringence: B3LYP, of the electrons alone, at long wavelengths; in size", "refractive index: B3LYP, of the electrons alone, at long wavelengths"], "in_general": "Perturbation theory gives the electronic permittivity and, except in most magnets, the Born charges. Where it can't take the ground state's functional, another stands in. Harmonic vibrations give the ions' part. Against measurements, r²SCAN's electronic permittivity was typically 5% off (HSE06's 2%), at worst 31% high or 66% low, and the top frequency 3%. Across 120 crystals, r²SCAN's static permittivity was typically 4% off below 20, and 21% above. Our DFT code gives the electrons' response and force constants. A repeat uses VASP. Our own scripts take slopes where runs give only forces or Berry phases, impose symmetry and sum rules, find the modes, and apply Gonze and Lee's formulas."}, "notes": ["Our DFT code calculated the response to a field and the vibrations at Γ by perturbation theory in B3LYP, for the relaxed crystal."], "values": {"electronic_permittivity": 1.87, "static_permittivity": 6.0, "refractive_index": 1.367, "birefringence": 0, "lowest_optical_vibration_at_Γ_in_cm⁻¹": 174, "highest_vibration_at_Γ_without_the_longitudinal_shift_in_cm⁻¹": 174, "highest_vibration_at_Γ_with_the_longitudinal_shift_in_cm⁻¹": 312}, "structure": {"cell": {"a": 5.395}, "sites": [["K", "4a", 0, 0, 0], ["F", "4b", 0.5, 0.5, 0.5]], "relaxed_in": "B3LYP", "starting_structure": "a measured one from the Crystallography Open Database"}, "notes_on_the_results": {"notes": ["Electronic permittivity ε∞, with the ions held: 1.87. Well below the gap and above the vibrations, the mean gives a refractive index of 1.367.", "Born charges in e, as means over directions: K +1.13, F −1.13.", "Static permittivity, with the ions free and the cell held: 5.96. The ions' part comes from the vibration at 174 cm⁻¹, whose kinetic energy is 67% F and 33% K.", "Optical vibrations at Γ, without the longitudinal shift, in cm⁻¹: 174* (×3). Those marked * are infrared-active. With the field that a long polar wave brings, the highest frequency in any direction is 312 cm⁻¹."]}, "run_times": {"this_calculation": ["Our DFT code, B3LYP DFPT Γ-point phonons with their ground state (2 atoms, 6×6×6 k-mesh): 9 s on 16 vCPUs (Intel Xeon).", "Our DFT code, B3LYP single point (2 atoms, 4×4×4 k-mesh): 2 s on 16 vCPUs (Intel Xeon).", "Our DFT code, B3LYP DFPT permittivity and Born charges with their ground state (2 atoms, 4×4×4 k-mesh): 3 s on 16 vCPUs (Intel Xeon).", "Together these used 3.7 vCPU-minutes."]}}